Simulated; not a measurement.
{"subject": "Diffusion of one Mo adatom at a close-packed step, with Ru in every second site of its edge, of Mo(110)", "series": ["Mo adatoms at a close-packed step of Mo(110), with a solute in its edge, in which the solute changes"], "substrate": "The cell has Mo₇₈Ru₂ and one adatom, in 10.89 × 11.76 Å at 90°, and is 24.7 Å high. It was cut from the bcc crystal (a = 3.143 Å in r²SCAN+rVV10), with close-packed rows along x, and its lowest 40 atoms are held. The slab is the vicinal (5 4 1) face, whose straight steps have no kinks and lie only four or five rows apart. The added element's arrangement is a chosen model, and wasn't compared with others, such as mixed, clustered or misfitted ones. The clean slab was relaxed in each semilocal method, also from one random shake, which found nothing lower by over 0.02 eV. No other reconstruction was tried, whatever the real face does.", "method": {"r²SCAN+rVV10": "Plane-wave PAW in the DFT code, with a cutoff of 450 eV (the middle of a smooth one), 3 × 3 k-points centred on Γ, Gaussian smearing of 0.15 eV extrapolated to zero, and a dipole correction. Spin is collinear, with a free moment. Each site and saddle is converged to 0.03 eV/Å on DFT's own forces, and each saddle's DFT curvature along its path is negative or nearly zero, unless a doubt says otherwise. Forces had an SCF tolerance of 1e-6 eV an atom, which is looser than the default. Each energy had the default, and the program's search for lower electronic states. In a magnetic slab that search keeps the order of the slab's moments.", "PBEsol": "Converged in the same way at its own lattice constant (-0.4%), with a cutoff of 420 eV. Its points began at r²SCAN+rVV10's, and it had no search of its own for other sites or paths.", "RPBE": "Converged in the same way at its own lattice constant (+1.0%), with a cutoff of 420 eV. Its points began at r²SCAN+rVV10's, and it had no search of its own for other sites or paths.", "search": "The learned potential PET-MAD-S v1.6.0 and then PET-OMAD-S v1.0.0, corrected to this case's 71 r²SCAN+rVV10 points, proposed the structures. From 36 unlike places it found 8 sites and traced 12 paths between sites, and 6 exchanges with one surface atom, of which DFT followed the lowest if it came within about 0.6 eV of the hops. Every energy here is DFT's, but which sites a saddle joins, and the stability of each point in other directions, rest on that corrected potential.", "left_out": "The energies have no zero-point or thermal part, and no spin–orbit coupling. The cell is neutral, and the surface has no defects but those named."}, "known_errors": ["Against 5 measured barriers along steps, r²SCAN+rVV10's median error is 35% (0.27 eV), and against 10 measured Ehrlich–Schwoebel barriers it is 0.15 eV (120% of their mean size), with 0.68 eV the worst. PBEsol's are 39% and 136%, and RPBE's 30% and 98%. Always guessing the median measured value would err by 18% and 0.05 eV (44%), so both miss our marks. It was noticed afterwards that one measured descent probably counts from a trap at the step's brink. Counted so, r²SCAN+rVV10's median error falls to 0.10 eV (85%), which still misses. Real steps have kinks, at which descent can be easier. On flat faces, mostly of metals, r²SCAN+rVV10's barriers have a median error of 26% against 87 measurements, which misses our mark of 20%.", "Against 26 measured adsorption energies of metal atoms, nearly all on metals, r²SCAN+rVV10's median error is 26% (0.53 eV; always guessing the measured median gives 15%), and it binds too strongly in 21. That misses our mark of 10%.", "A harder search from other starts, begun on another potential, was made for 7 random cases of this sort (1 slower one had not ended, and may do worse). It changed none of 27 barriers by over 0.03 eV, and 1 more had a value in only one of the searches. Rearranged structures are only met by chance, and it met one over 0.1 eV below the usual search's lowest in none of those cases.", "In 4 random cases at steps, one more layer with a finer k-mesh and more vacuum changed barriers by a mean of 0.02 eV (4% of their mean size) and at most 0.05 eV, and adsorption energies by a mean of 0.01 eV (1% or less of their mean size) and at most 0.01 eV. It changed one case's Ehrlich–Schwoebel barriers by more, from +0.09 to -0.06 eV by a hop, and from -0.07 to -0.16 by exchange. Wider terraces weren't tried. "], "meanings": "An adsorption energy is from the clean slab and the free atom, and is negative where the atom binds. The terrace's hop runs along the step, between the first and second rows behind the edge's own. A barrier for descending counts from the lowest site at the brink, or from the terrace's if the brink has none. An Ehrlich–Schwoebel barrier is the descent's saddle less that of the terrace's hop. In an exchange the adatom takes the place of an atom of the edge, and pushes it out to the step's foot. Exchange on the terrace and along the foot isn't covered, though on some (100) faces it is the terrace's easier move.", "doubts": ["Some of these results are doubtful; see the notes after them."], "energies_eV": {"barrier for hopping along the step's foot": {"r²SCAN+rVV10": 0.696, "PBEsol": 0.689, "RPBE": 0.656}, "barrier for descending by a hop": {"r²SCAN+rVV10": 1.078, "PBEsol": 1.184, "RPBE": 1.06}, "Ehrlich–Schwoebel barrier, by a hop": {"r²SCAN+rVV10": 0.873, "PBEsol": 0.892, "RPBE": 0.819}, "barrier for descending by exchange": {"r²SCAN+rVV10": 0.524, "PBEsol": 0.484, "RPBE": 0.533}, "Ehrlich–Schwoebel barrier, by exchange": {"r²SCAN+rVV10": 0.319, "PBEsol": 0.192, "RPBE": 0.293}, "energy at the step's foot, from the terrace": {"r²SCAN+rVV10": -0.493, "PBEsol": -0.547, "RPBE": -0.366}, "adsorption energy at the step's foot": {"r²SCAN+rVV10": -5.343, "PBEsol": -6.496, "RPBE": -5.095}}, "agreement_between_methods": ["The barrier for hopping along the step's foot spans 0.040 eV among these 3 methods, or 6% of their mean size.", "The adsorption energy at the step's foot spans 1.401 eV among these 3 methods, or 25% of their mean size.", "Of descent by a hop and descent by exchange, descent by exchange is lower in r²SCAN+rVV10, PBEsol and RPBE.", "They agree on the sign of each energy that more than one of them gives."], "rates_per_second": {"about": "At 25, 100, 250 and 400 °C, for crossing one copy of that saddle from the site that its barrier counts from, by transition-state theory with no tunnelling or recrossing. Every method takes r²SCAN+rVV10's prefactors, which treat the adatom alone, on a held slab, as a quantum harmonic oscillator. The prefactors haven't been checked against measurements, and an error of 0.1 eV in a barrier changes a rate 49-fold at 25 °C and 5.6-fold at 400 °C.", "hopping on the terrace": {"prefactor": "2.2e12, 2.1e12, 2.1e12, 2.1e12 (from vibrations of 1.9, 4.1 and 7.3 THz at the site, and 3.7 and 7.2 THz across the saddle)", "r²SCAN+rVV10": "1.8e0, 4.9e2, 2.8e5, 9.6e6", "PBEsol": "7.8e-1, 2.5e2, 1.7e5, 6.6e6", "RPBE": "2.8e0, 6.9e2, 3.6e5, 1.2e7", "fastest_over_slowest": "3.6, 2.8, 2.1, 1.8"}, "hopping along the step's foot": {"prefactor": "2.3e12, 2.3e12, 2.3e12, 2.3e12 (from vibrations of 2.5, 2.6 and 6.6 THz at the site, and 2.9 and 6.3 THz across the saddle)", "r²SCAN+rVV10": "4.0e0, 9.2e2, 4.6e5, 1.4e7", "PBEsol": "5.2e0, 1.1e3, 5.3e5, 1.6e7", "RPBE": "1.9e1, 3.2e3, 1.1e6, 2.8e7", "fastest_over_slowest": "4.7, 3.5, 2.4, 2"}, "descending by a hop": {"prefactor": "2.4e12, 2.4e12, 2.4e12, 2.4e12 (from vibrations of 2.0, 3.9 and 7.3 THz at the site, and 3.9 and 6.1 THz across the saddle)", "r²SCAN+rVV10": "1.4e-6, 6.6e-3, 9.8e1, 2.0e4", "PBEsol": "2.3e-8, 2.4e-4, 9.3e0, 3.2e3", "RPBE": "2.9e-6, 1.2e-2, 1.5e2, 2.7e4", "fastest_over_slowest": "1.2e2, 47, 16, 8.5"}, "descending by exchange": {"prefactor": "2.2e12, 2.1e12, 2.1e12, 2.1e12 (assumed to be that for hopping on the terrace, so these rates may be tenfold off or more)", "r²SCAN+rVV10": "3.0e3, 1.8e5, 1.9e7, 2.6e8", "PBEsol": "1.4e4, 6.2e5, 4.7e7, 5.1e8", "RPBE": "2.1e3, 1.4e5, 1.6e7, 2.2e8", "fastest_over_slowest": "6.7, 4.6, 3, 2.3"}}, "sites_and_saddles_in_r²SCAN+rVV10": {"terrace site": {"nearest_neighbours_A": "1 Mo at 2.35, 1 Mo at 2.37, 1 Mo at 2.81", "distance_beyond_the_edge's_row_A": -3.8, "height_over_the_edge's_row_A": 1.86, "most_displaced_atom_of_the_slab": "Mo, by 0.11 Å", "adatom's_Bader_charge_e": -0.13, "adatom's_Hirshfeld_moment_muB": 0.0, "cell's_moment_muB": 1.09, "change_in_the_work_function_eV": -0.31, "atoms_around_the_adatom_A": "Mo 0.00 0.00 0.00; Mo -0.88 -1.60 -1.48; Mo 0.91 0.88 -2.00; Mo -1.83 0.92 -1.91; Mo 1.87 -1.62 -1.45; Mo -0.01 -0.80 -3.87"}, "saddle on the terrace": {"nearest_neighbours_A": "1 Mo at 2.33, 1 Mo at 2.34", "distance_beyond_the_edge's_row_A": -3.74, "height_over_the_edge's_row_A": 1.87, "most_displaced_atom_of_the_slab": "Mo, by 0.14 Å", "adatom's_Bader_charge_e": -0.07, "adatom's_Hirshfeld_moment_muB": 0.0, "cell's_moment_muB": 1.03, "change_in_the_work_function_eV": -0.29, "adatom's_rough_share_of_the_motion_along_the_path": 0.94, "atoms_around_the_adatom_A": "Mo 0.00 0.00 0.00; Mo -0.48 1.02 -2.04; Mo 0.46 -1.69 -1.55; Mo -2.23 -1.46 -1.48; Mo 2.22 0.90 -1.94; Mo 3.15 -1.55 -1.50; Mo -3.19 0.99 -1.97; Mo 1.35 -0.72 -3.88; Mo -1.38 -0.76 -3.87"}, "site at the brink": {"energy_over_the_terrace_site_eV": 0.509, "nearest_neighbours_A": "1 Mo at 2.31, 1 Mo at 2.36, 1 Ru at 2.65", "distance_beyond_the_edge's_row_A": -1.02, "height_over_the_edge's_row_A": 1.78, "most_displaced_atom_of_the_slab": "Ru, by 0.20 Å", "adatom's_Bader_charge_e": 0.0, "adatom's_Hirshfeld_moment_muB": 0.01, "cell's_moment_muB": 1.15, "change_in_the_work_function_eV": -0.29, "atoms_around_the_adatom_A": "Mo 0.00 0.00 0.00; Mo -1.13 -1.33 -1.51; Mo 0.64 1.14 -1.96; Ru 1.71 -1.27 -1.58; Mo -2.06 1.15 -1.92; Mo -0.25 -0.56 -3.83; Mo 3.43 1.10 -1.99"}, "saddle of the descent by a hop": {"energy_over_the_terrace_site_eV": 1.587, "nearest_neighbours_A": "1 Mo at 2.26, 1 Ru at 2.29", "distance_beyond_the_edge's_row_A": 0.7, "height_over_the_edge's_row_A": 1.52, "most_displaced_atom_of_the_slab": "Mo, by 0.23 Å", "adatom's_Bader_charge_e": 0.16, "adatom's_Hirshfeld_moment_muB": 0.98, "cell's_moment_muB": 2.08, "change_in_the_work_function_eV": -0.32, "adatom's_rough_share_of_the_motion_along_the_path": 0.97, "atoms_around_the_adatom_A": "Mo 0.00 0.00 0.00; Mo 1.58 0.40 -1.57; Ru -1.47 0.45 -1.70; Mo 0.41 2.83 -2.03; Mo 0.42 -1.36 -3.31; Mo -0.44 1.18 -3.90"}, "saddle of the descent by exchange": {"energy_over_the_terrace_site_eV": 1.033, "nearest_neighbours_A": "1 Mo at 2.29, 1 Mo at 2.56, 1 Mo at 2.57, 1 Ru at 2.63", "distance_beyond_the_edge's_row_A": -0.7, "height_over_the_edge's_row_A": 1.06, "most_displaced_atom_of_the_slab": "Mo, by 1.30 Å, with its neighbours 1 Mo at 2.29, 1 Mo at 2.42, 1 Mo at 2.64 Å", "adatom's_Bader_charge_e": 0.01, "adatom's_Hirshfeld_moment_muB": 0.01, "cell's_moment_muB": 1.16, "change_in_the_work_function_eV": -0.27, "adatom's_rough_share_of_the_motion_along_the_path": 0.48, "atoms_around_the_adatom_A": "Mo 0.00 0.00 0.00; Mo -0.28 -2.16 -0.70; Mo -1.41 1.66 -1.36; Mo 1.40 1.67 -1.35; Ru 2.30 -0.85 -0.97; Mo 0.39 -0.18 -3.02; Ru -2.95 -0.87 -1.03; Mo -2.28 -0.11 -3.19; Mo 1.42 -2.68 -2.66; Mo -1.45 -2.69 -2.75"}, "site at the step's foot": {"energy_over_the_terrace_site_eV": -0.493, "nearest_neighbours_A": "1 Mo at 2.37, 1 Mo at 2.63, 1 Mo at 2.68", "distance_beyond_the_edge's_row_A": 2.47, "height_over_the_edge's_row_A": -0.13, "most_displaced_atom_of_the_slab": "Mo, by 0.13 Å", "adatom's_Bader_charge_e": -0.07, "adatom's_Hirshfeld_moment_muB": 0.01, "cell's_moment_muB": 1.17, "change_in_the_work_function_eV": -0.1, "atoms_around_the_adatom_A": "Mo 0.00 0.00 0.00; Mo 0.66 0.68 -2.17; Mo -1.17 2.33 -0.34; Mo -1.16 -1.78 -1.63; Mo 1.53 -1.82 -1.63; Ru 1.59 2.42 -0.41; Mo -2.12 0.68 -2.03; Mo 3.37 0.70 -2.08; Mo -0.31 3.20 -2.58; Mo -0.31 -1.00 -4.05"}, "saddle along the step's foot": {"energy_over_the_terrace_site_eV": 0.203, "nearest_neighbours_A": "1 Mo at 2.37, 1 Mo at 2.45, 1 Mo at 2.64", "distance_beyond_the_edge's_row_A": 2.58, "height_over_the_edge's_row_A": -0.2, "most_displaced_atom_of_the_slab": "Mo, by 0.16 Å", "adatom's_Bader_charge_e": -0.05, "adatom's_Hirshfeld_moment_muB": 0.0, "cell's_moment_muB": 1.09, "change_in_the_work_function_eV": -0.08, "adatom's_rough_share_of_the_motion_along_the_path": 0.94, "atoms_around_the_adatom_A": "Mo 0.00 0.00 0.00; Mo -0.42 0.86 -2.16; Mo 0.55 -1.76 -1.62; Mo 0.56 2.57 -0.25; Mo 2.33 0.75 -1.96; Mo -2.16 -1.68 -1.59; Ru -2.21 2.58 -0.42; Mo -3.12 0.76 -1.97; Mo 3.26 -1.70 -1.62; Ru 3.20 2.63 -0.40"}}, "clean_surface": {"work_function_eV": {"r²SCAN+rVV10": 4.5, "PBEsol": 4.51, "RPBE": 4.23}, "largest_Hirshfeld_moment_of_an_atom_muB": {"r²SCAN+rVV10": 0.27, "PBEsol": 0.0, "RPBE": 0.0}}, "free_atom": {"moment_muB": {"r²SCAN+rVV10": 6.0, "PBEsol": 6.0, "RPBE": 6.0}}, "notes_on_the_results": {"doubts": ["The clean slab is magnetic in r²SCAN+rVV10 (up to 0.27 μB on an atom), but not in PBEsol and RPBE. That magnetism may be an error of the functional, which its values then carry."]}, "run_times": ["r²SCAN+rVV10 relaxation of a bulk metal in the DFT code (1 atoms): 9 s on 8 vCPUs (AMD EPYC).", "r²SCAN+rVV10 relaxation of a clean slab (80 atoms): 1,284 s on 16 vCPUs (AMD EPYC).", "search for sites and paths on the learned potential PET-MAD-S v1.6.0 (81 atoms): 563 s on 8 vCPUs (AMD EPYC).", "r²SCAN+rVV10 single points that steer the search in the DFT code, 14 runs (81 atoms): 985 to 2,800 s each on 16 vCPUs (AMD EPYC, Intel Xeon).", "search for sites and paths on the learned potential PET-OMAD-S v1.0.0, corrected to the DFT points so far (81 atoms): 458 s on 16 vCPUs (AMD EPYC).", "search for sites and paths on the learned potential PET-OMAD-S v1.0.0, corrected to the DFT points so far, 4 runs (81 atoms): 144 to 636 s each on 8 vCPUs (AMD EPYC, Intel Xeon).", "r²SCAN+rVV10 points that settle a minimum, and its search for lower states, in the DFT code, 4 runs (81 atoms): 1,138 to 2,739 s each on 16 vCPUs (AMD EPYC, Intel Xeon).", "r²SCAN+rVV10 points that settle a saddle, and its search for lower states, in the DFT code, 7 runs (81 atoms): 1,139 to 2,811 s each on 16 vCPUs (AMD EPYC, Intel Xeon).", "r²SCAN+rVV10 single point of a clean slab, with the search for lower states, in the DFT code (80 atoms): 1,550 s on 16 vCPUs (AMD EPYC).", "r²SCAN+rVV10 states of a free atom in the DFT code (1 atoms): 25 s on 8 vCPUs (AMD EPYC).", "r²SCAN+rVV10 single points for the adatom's vibrations in the DFT code, 6 runs (81 atoms): 2,384 to 5,122 s each on 16 vCPUs (Intel Xeon).", "PBEsol relaxation of a bulk metal in the DFT code (1 atoms): 7 s on 8 vCPUs (AMD EPYC).", "PBEsol relaxation of a clean slab, 2 runs (80 atoms): 158 to 1,092 s each on 16 vCPUs (Intel Xeon).", "PBEsol single point of a clean slab, with the search for lower states, in the DFT code (80 atoms): 341 s on 16 vCPUs (AMD EPYC).", "PBEsol states of a free atom in the DFT code (1 atoms): 10 s on 8 vCPUs (AMD EPYC).", "PBEsol points that settle a minimum, and its search for lower states, in the DFT code, 3 runs (81 atoms): 457 to 947 s each on 16 vCPUs (AMD EPYC, Intel Xeon).", "PBEsol points that settle a saddle, and its search for lower states, in the DFT code, 5 runs (81 atoms): 604 to 1,628 s each on 16 vCPUs (AMD EPYC, Intel Xeon).", "RPBE relaxation of a bulk metal in the DFT code (1 atoms): 7 s on 8 vCPUs (AMD EPYC).", "RPBE relaxation of a clean slab, 2 runs (80 atoms): 135 to 1,670 s each on 16 vCPUs (Intel Xeon).", "RPBE single point of a clean slab, with the search for lower states, in the DFT code (80 atoms): 398 s on 16 vCPUs (AMD EPYC).", "RPBE states of a free atom in the DFT code (1 atoms): 9 s on 8 vCPUs (AMD EPYC).", "RPBE points that settle a minimum, and its search for lower states, in the DFT code, 3 runs (81 atoms): 711 to 1,039 s each on 16 vCPUs (AMD EPYC, Intel Xeon).", "RPBE points that settle a saddle, and its search for lower states, in the DFT code, 5 runs (81 atoms): 519 to 1,869 s each on 16 vCPUs (AMD EPYC, Intel Xeon)."]}